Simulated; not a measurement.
{"formula": "NiIrF6", "space_group": "R-3", "property": "relaxed structure and formation energy", "method": {"name": "r²SCAN+U (U = 2.4 eV on Ni)", "program": "dft", "known_error": "On oxides and halides with a U in our tests, it missed measured formation enthalpies by 0.03 eV per atom and volumes by 1% on average. Its competing phases and elements may have used any of our builds. Put on one zero, their energies agreed within 0.13 meV per atom in nine of ten, but about one magnetic run in fifty ended in another state."}, "notes": ["A learned potential took the relaxation's first steps, and DFT finished it. No distortion of lower symmetry was looked for, except any that an order of spins or orbitals brings, so the crystal may be unstable against one.", "The hull is built from a list of measured and predicted phases of these elements, in the same method. Most of those were relaxed by a learned potential and then loosely by DFT, which in a few left the potential's cell as it was.", "The energies of the metals with a U, and of O₂, F₂ and Cl₂, each have a shift that is fitted to measured formation enthalpies.", "In our tests on fluorides of Cr and Co, the method favoured the metal's higher valence by about 0.2 eV per metal atom, which bears on the energy above the hull.", "The formation energy is relative to Ni's fitted energy, fcc Ir and F₂'s fitted energy.", "Our list of phases has no other structure of this formula, so none was compared.", "The calculation leaves out spin–orbit coupling, which is strong on Ir, and can change or remove the moments, and with them the order and any gap.", "r²SCAN+U can choose the wrong magnetic order, or give one to a crystal that really has none."], "caution": "Some of these results are doubtful; see the notes after them.", "values": {"formation_energy_eV_per_atom": -1.918, "energy_above_hull_meV_per_atom": 0, "band_gap_eV": 0.54, "gap_is_direct": false, "least_direct_gap_eV": 0.57, "density_g_per_cm3": 6.25, "volume_Å3_per_atom": 12.12, "magnetic_order": "ferromagnetic", "kind_of_order_is_decided_in_this_method": true, "net_moment_μB_per_formula_unit": 3.0, "dimensions_of_bonding": 3, "is_polar": false, "nearest_neighbours_Å": {"Ir–F": 1.94, "Ni–F": 2.0}, "neighbours": {"Ni": "6 F at 2.00 Å [NiF₆ octahedron]", "Ir": "6 F at 1.94 Å [IrF₆ octahedron]", "F": "1 Ir at 1.94 Å and 1 Ni at 2.00 Å (Ir–F–Ni 136°)"}, "shortest_distances_of_other_pairs_Å": {"Ni–Ir": 3.66}, "lowest_mixture_of_other_formulas": [{"formula": "IrF4", "space_group": "Fdd2", "share_of_atoms": 0.625, "formation_energy_eV_per_atom": -1.598, "structure_is_from": "the Materials Project"}, {"formula": "NiF2", "space_group": "P4_2/mnm", "share_of_atoms": 0.375, "formation_energy_eV_per_atom": -2.309, "structure_is_from": "the Materials Project"}], "energy_above_that_mixture_meV_per_atom": -54}, "structure": {"cell": {"a": 4.957, "c": 13.666}, "sites": [["Ni", "3a", 0, 0, 0], ["Ir", "3b", 0, 0, 0.5], ["F", "18f", 0.0082, 0.3559, 0.2499]], "relaxed_in": "r²SCAN+U (U = 2.4 eV on Ni)", "before_relaxation": {"source": "a calculated one, made by putting other elements into a structure from the Materials Project or the Crystallography Open Database and relaxing it with the learned potential PET-OMat", "space_group": "R-3", "cell": {"a": 5.041, "c": 13.952}, "sites": [["Ni", "3a", 0, 0, 0], ["Ir", "3b", 0, 0, 0.5], ["F", "18f", 0.0072, 0.3613, 0.2492]]}}, "notes_on_the_results": {"notes": ["Through its 6 F, Ni shares corners with 6 Ir. Through its 6 F, Ir shares corners with 6 Ni.", "The relaxed crystal is itself among the listed phases, one built by analogy with a form of NiRhF₆.", "Occupations of the d shells' natural orbitals, out of 1 for each spin, with U = 2.4 eV on Ni: Ni, majority 1.00 × 3, 0.99 × 2 and minority 0.99 × 3, 0.10 × 2.", "The band gap is indirect, from a point near k = (0.17, 0.01, 1.13) to the zone-boundary point k = (0.5, 0, 0.5). Both edges of the gap belong to the minority spin. The least direct gap within one spin lies at the zone-boundary point k = (0.5, 0, 0.5). Here k is in the reciprocal axes of the conventional cell.", "Its bands and formation energy have no values with spin–orbit coupling, since the run with it ended with other moments than the run without, which may or may not be the coupling's doing. In r²SCAN+U their gaps are 0.34 eV with it and 0.54 eV without it, on their own k-mesh.", "The crystal has moments on Ir, which has no U, and in our tests on such compounds the gap in r²SCAN+U was typically a third of HSE06's."]}, "run_times": {"relaxation_and_ground_state": ["r²SCAN+U single point, 8 runs: from 6 s (8 atoms, 6×6×6 k-mesh, light settings) to 19 s (8 atoms, 8×8×8 k-mesh, spin-polarised) on 4 vCPUs (AMD EPYC), summing to 93 s.", "r²SCAN+U single point, 6 runs (spin-polarised): from 8 s (16 atoms, 108 k-points, light settings) to 40 s (32 atoms, 128 k-points) on 16 vCPUs, summing to 1.9 min.", "r²SCAN+U relaxation, 2 runs (spin-polarised): 9 s (8 atoms, 6×6×6 k-mesh, 7 steps) and 83 s (16 atoms, 96 k-points, 6 steps) on 16 vCPUs.", "r²SCAN+U single point (32 atoms, 64 k-points, spin-polarised, light settings): 43 s on 16 vCPUs (AMD EPYC).", "r²SCAN+U single point with band energies, 2 runs (8 atoms, 8×8×8 k-mesh, spin-polarised): 10 s (bands at 38 k-points) and 16 s (bands at 247 k-points) on 16 vCPUs.", "r²SCAN+U single point with band energies (8 atoms, 5×5×5 k-mesh, bands at 15 k-points, spin-polarised): 14 s on 4 vCPUs (AMD EPYC).", "r²SCAN+U+SOC single point with band energies, 2 runs (8 atoms, 5×5×5 k-mesh): 29 s (bands at 15 k-points) and 53 s (with a search for the band edges over many further k-points) on 16 vCPUs (AMD EPYC).", "Together these used 1.7 vCPU-hours."]}}